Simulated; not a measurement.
{"formula": "BaLa2O4", "space_group": "Pnma", "property": "self-trapping of a carrier as a small polaron", "of": {"carrier": "electron"}, "method": {"name": "r²SCAN supercell at one k-point, searched from several distortions in PBEsol, with the carrier's self-interaction avoided by taking its energy from an orbital of the distorted, neutral cell and its forces from a run with a twentieth of it, and corrected for the cell's size", "program": "VASP 6.6.1, with our DFT code for the permittivities, and pydefect 0.10.1 for the correction", "known_error": "In 34 cases in oxides and halides, of which only three were free holes, it agreed with measurement on whether a carrier traps itself."}, "notes": ["The remaining notes are on the crystal's structure and ground state.", "The gap in r²SCAN is typically 20 to 30% too narrow, by our tests."], "caution": "Some of these results are doubtful; see the notes after them.", "values": {"trapping_energy_eV": null}, "structure": {"cell": {"a": 10.715, "b": 3.703, "c": 12.652}, "sites": [["Ba", "4c", 0.2508, 0.25, 0.1456], ["La", "4c", 0.0733, 0.25, 0.8851], ["La", "4c", 0.0844, 0.25, 0.3886], ["O", "4c", 0.0684, 0.25, 0.5778], ["O", "4c", 0.2852, 0.25, 0.8219], ["O", "4c", 0.3726, 0.25, 0.5164], ["O", "4c", 0.4915, 0.25, 0.2837]], "relaxed_in": "r²SCAN", "starting_structure": "a calculated one from the Materials Project"}, "ground_state": {"method": "r²SCAN", "program": "our DFT code", "energy_above_hull_meV_per_atom": 0, "magnetic_order": "none"}, "notes_on_the_results": {"notes": ["The supercell has 84 atoms, and its images lie 10.7 Å apart. In that cell, at one mean-value k-point, away from Γ, VASP relaxed four starting distortions with PBEsol, and then with r²SCAN the lowest that stayed localised and the likeliest that didn't. In r²SCAN, at that k-point, the undistorted cell's lowest empty orbital is 46% on Ba, 41% on La and 13% on O, counting only what lies within spheres about the atoms, which would miss much of it if it is s-like. The electron's level is the energy of the lowest empty orbital of the distorted, neutral cell.", "The numbers below aren't settled, and the electron may not be trapped at all, since it is spread over many atoms, and bound only by the correction for the cell's size.", "A localised electron gains only 0.03 eV over a free one at the conduction-band bottom, which is too little to tell whether it traps itself. Its level lies 0.71 eV below that edge, and the distortion costs 0.68 eV of that. In this small cell the electron is on the verge of spreading out, so these numbers are for the lowest-energy structure in which it stayed localised. The true polaron may be a little wider, with a slightly different energy, and its level's depth is less certain than usual.", "20% of its orbital is on one Ba, with 29% in all on two La nearby. The Ba's 8 bonds to O, of 2.81 to 3.10 Å, change by between −0.01 and +0.05 Å. Farther out, one O at 4.10 Å moves most, by 0.23 Å outwards.", "These energies already include pydefect's correction for the cell's small size, mostly for the ions' polarisation beyond it. It lowers the electron's energy by 0.32 eV and deepens its level by 0.63 eV, but those parts depend on the supercell, and only the totals belong to the crystal. The correction uses a high-frequency permittivity of 4.1 to 4.3 by axis, and a static permittivity of 24 to 32 by axis.", "Much of the conduction-band bottom lies on La, whose 4f levels r²SCAN puts too low, so the result is less certain than usual.", "Hopping barrier: not settled, since at a hop's midpoint the carrier spreads too far for this cell to show whether it is still bound.", "The remaining notes are on the crystal's structure and ground state.", "Learned potentials relaxed some other structures of this formula and put them higher, and DFT didn't calculate them, so one may still be lower."]}, "run_times": {"this_property": ["Our DFT code, r²SCAN single point (28 atoms, 20 k-points): 31 s on 4 vCPUs (AMD EPYC).", "Our DFT code, r²SCAN DFPT Γ-point phonons, permittivity and Born charges with their ground state (28 atoms, 20 k-points, further k-points of its own for the field's response): 88 s on 16 vCPUs (AMD EPYC).", "pydefect, finite-size charge corrections, 3 runs: 4 to 5 s each on 4 vCPUs (AMD EPYC), summing to 13 s."]}}